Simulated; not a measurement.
{"what": "The passage of one Cl₂ molecule from the gas through graphene with a six-atom hole (one ring).", "series": ["Gases through graphene with a six-atom hole (one ring) (the gas changes)", "Cl₂ through openings in graphene (the opening changes)", "Cl₂ through sheets with a six-atom hole (one ring) (the sheet changes)"], "method": "Plane-wave PAW DFT in VASP 6.6.1, with Gaussian smearing of 0.05 eV, and a correction of the energy for the cell's dipole. Structures, and every value that names no other method, are from r²SCAN+rVV10 on a shifted 2×2 k-mesh, at its own lattice constant. Structures, paths and vibrations are on quicker settings (450 eV, coarser grids and softer datasets), and the values under energies are single points at 500 eV. At each minimum and top the next lower total moment was tried too. So was the next higher, if the free guest and the empty sheet have that much, if moments were opposed, or if the gap for turning a spin was under 1.2 eV. Where a low-lying state had two or more unpaired electrons on separate atoms, one start with those opposed was tried as well. The values of HSE06+D3(BJ), rev-vdW-DF2, RPBE+D3(0) are single points at those structures, from r²SCAN+rVV10's lowest spin state and any of another total within 0.4 eV, and not their own minima or saddles. D3 is added by the library dftd3, with no three-body term. Each value under energies includes the change that r²SCAN+rVV10 gave on a shifted 4×4 k-mesh. The periodic cell is neutral, with one guest, and the sheet free-standing, with no substrate or field. Spin is collinear, with no spin–orbit coupling. Energies are static, with no zero-point or thermal terms, except where they say so.", "search": "The learned potential PET-MAD-S 1.6 proposed the structures. It relaxed the gas from 36 random places and turns within the sheet, each at a fixed height and within 3.0 Å of the defect's middle, and from ten above it. From 0 of the lowest of those in which the gas and the sheet stayed whole, it pulled the gas out to both sides, which gave no whole way through. For its well, r²SCAN+rVV10 also relaxed the gas from just over that middle, in two turns. Minima were relaxed in r²SCAN+rVV10 with every atom free and the cell fixed. No way was tried on which the gas comes out in pieces or changes atoms with the sheet, and reactions weren't searched for, so a lower route or minimum may exist.", "lab_check": "This kind missed four of its five marks against measurements, in r²SCAN+rVV10, one of them only for want of two rates. The barriers out of bilayer silica's cage for Ar, Kr and Xe are 1% under, 11% over and 22% over those that we infer from release temperatures on Ru (Zhong et al., Adv. Funct. Mater. 29, 1806583), so their rise from Ar to Xe is 57% too steep. Ten wells on graphene are 19% deeper in all than values scaled from graphite's, and neon's twice as deep. Three wells' heights are within 4%. Of twelve measured limits on rates through perfect sheets, ten are met, and for two we have no rate. We found no measured barrier for a known vacancy, boundary or hole, so those are unchecked.", "known_errors": "The search can miss a lower path or minimum. Eight random cases were searched again, harder and from another seed: seven gave the same within 2 meV, and one a top 16% higher. In cells 1.8 times as large, three cases on graphene and h-BN had tops and wells within 7%. The other functionals are at the main one's lattice constant, so part of their spread is strain. In graphene and h-BN, RPBE gains about 0.8 eV for each Å by which the sheet's bonds lengthen in all, which can be most of a low barrier, and rev-vdW-DF2 a third of that. On the chalcogenides that turns the relaxations' noise into up to 0.01 eV, or all of helium's well. ", "definitions": "Energies count from the free, relaxed gas and the empty sheet, unless they say otherwise. The path runs from above the sheet to below it. A height is that of the gas's centre of mass over the sheet's middle plane, as that lies about the opening. A well is a minimum in which the gas is whole, and none of its atoms lies within 1.2 times their covalent radii's sum of one of the sheet's. A minimum that fails that test counts as bonded, but for a noble gas's. The energy that is simply called the well's is that of the lowest before the path's first hump, or where the faces are alike, of any deeper one after its last, whose mirror image would come first. One within the opening is any between the first and last humps, and can lie outside the sheet. The contacts are the shortest, and the tightest for the atoms' covalent radii, and needn't be whole shells. An element's widening is the mean move, away from the gas and within the sheet's plane, of its atom that is nearest to the gas and any up to 0.3 Å further. A tilt is the angle of the molecule's axis from the upward normal.", "doubts": ["Some of these results are doubtful; see the notes after them."], "empty_sheet": {"cell": "C66", "lattice_constant_A": 2.456, "faces_are_alike": true, "widest_straight_channel_radius_to_the_nuclei_A": 2.92, "buckling_A": 0.0, "cell_moment_muB": 0, "largest_opposed_moments_in_the_atoms'_spheres_muB": {"r²SCAN+rVV10": [0.58, -0.58], "HSE06+D3(BJ)": [0.58, -0.58], "rev-vdW-DF2": [0.51, -0.51], "RPBE+D3(0)": [0.52, -0.52]}, "about": "It was relaxed from the lowest form that an earlier search, in our DFT code, had found from starts near the plain cut. One whose atoms have hopped to other sites could be lower.", "largest_move_as_the_opening_relaxed_A": 0.09}, "free_gas": {"bonds_A": ["Cl–Cl 1.980"], "moment_muB": 0}, "outcome": "There is no barrier to give, as the learned potential found no way on which the gas came through whole and left the sheet's atoms in their places. DFT didn't test that. The search met a minimum in which the gas has broken, 5.20 eV under the free gas in r²SCAN+rVV10, which includes any change in the sheet's own form. The barrier to that wasn't calculated.", "energies": {"bonded_minimum_over_the_free_gas_eV": {"r²SCAN+rVV10": -5.2, "HSE06+D3(BJ)": -5.34, "rev-vdW-DF2": -5.65, "RPBE+D3(0)": -5.11}}, "bonded_minimum": {"height_A": 0.33, "from_the_axis_A": 0.06, "tilt_degrees": 61, "own_bonds_A": ["Cl–Cl 2.871"], "closest_contacts_A": ["Cl to C 1.71", "Cl to C 1.71"], "bader_charge_e": -0.23, "largest_move_of_a_sheet_atom_A": 0.53, "cell_moment_muB": 0, "largest_opposed_moments_in_the_atoms'_spheres_muB": {"r²SCAN+rVV10": [0.55, -0.55], "HSE06+D3(BJ)": [0.55, -0.55], "rev-vdW-DF2": [0.49, -0.49], "RPBE+D3(0)": [0.5, -0.5]}}, "structures": {"about": "Cartesian positions in Å, from r²SCAN+rVV10, of the guest and then of 24 of the sheet's atoms about its way.", "cell": [[14.737, 0.0, 0.0], [-7.368, 12.762, 0.0], [0.0, 0.0, 14.0]], "empty": ["C -1.22 3.55 0.00", "C 0.00 2.92 0.00", "C 2.46 -2.83 0.00", "C 3.69 -3.55 0.00", "C 2.53 -1.46 0.00", "C 2.53 1.46 0.00", "C 3.68 0.71 0.00", "C 1.22 3.55 0.00", "C 2.46 2.83 0.00", "C 3.68 -0.71 0.00", "C 4.92 -1.42 0.00", "C -3.69 -3.55 0.00", "C -4.92 -1.42 0.00", "C -3.68 0.71 0.00", "C -1.23 -4.97 0.00", "C -2.46 -2.83 0.00", "C -1.22 -3.55 0.00", "C -3.68 -0.71 0.00", "C -2.53 -1.46 0.00", "C -2.53 1.46 0.00", "C -2.46 2.83 0.00", "C 1.23 -4.97 0.00", "C 0.00 -2.92 0.00", "C 1.22 -3.55 0.00"], "bonded_minimum": ["Cl 0.00 -1.31 1.07", "Cl 0.00 1.19 -0.33", "C -1.23 3.56 -0.20", "C 0.00 2.90 -0.26", "C 2.46 -2.84 0.24", "C 3.69 -3.55 0.11", "C 2.54 -1.47 0.19", "C 2.52 1.47 -0.12", "C 3.68 0.72 -0.04", "C 1.23 3.56 -0.21", "C 2.46 2.84 -0.16", "C 3.68 -0.71 0.07", "C 4.92 -1.42 0.04", "C -3.69 -3.55 0.12", "C -4.92 -1.42 0.04", "C -3.67 0.72 -0.03", "C -1.23 -4.97 0.14", "C -2.46 -2.84 0.25", "C -1.23 -3.57 0.32", "C -3.68 -0.71 0.07", "C -2.54 -1.47 0.20", "C -2.52 1.47 -0.11", "C -2.46 2.84 -0.16", "C 1.23 -4.97 0.14", "C 0.00 -2.94 0.52", "C 1.23 -3.57 0.32"]}, "notes_on_the_results": {"doubts": ["1 of the proposed minima didn't relax in DFT, and could be lower."]}, "run_times": ["r²SCAN+rVV10 relaxations of the perfect sheet's unit in VASP, at eight lattice constants (2 atoms): 292 s on 8 vCPUs (AMD EPYC).", "r²SCAN+rVV10 relaxation in VASP, with any trials of other spin states, 6 runs (66 to 68 atoms): 2,016 to 22,562 s each on 16 vCPUs (AMD EPYC).", "r²SCAN+rVV10 relaxation in VASP, with any trials of other spin states (2 atoms): 203 s on 8 vCPUs (Intel Xeon).", "a search for resting places and paths, by the learned potential PET-MAD-S 1.6 (68 atoms): 263 s on 8 vCPUs (AMD EPYC).", "single points in VASP, with any trials of other spin states, by r²SCAN+rVV10, rev-vdW-DF2, RPBE+D3(0), 2 runs (66 to 68 atoms): 6,444 to 6,712 s each on 16 vCPUs (AMD EPYC).", "single points in VASP, with any trials of other spin states, by r²SCAN+rVV10, HSE06+D3(BJ), 2 runs (66 to 68 atoms): 2,308 to 2,584 s each on 32 vCPUs (AMD EPYC).", "the guest's vibrations by finite differences, in r²SCAN+rVV10, in VASP (2 atoms): 453 s on 8 vCPUs (AMD EPYC).", "single points in VASP, with any trials of other spin states, by r²SCAN+rVV10, rev-vdW-DF2, RPBE+D3(0) (2 atoms): 192 s on 8 vCPUs (AMD EPYC).", "single points in VASP, with any trials of other spin states, by r²SCAN+rVV10, HSE06+D3(BJ) (2 atoms): 138 s on 8 vCPUs (AMD EPYC).", "single points in VASP, with any trials of other spin states, by r²SCAN+rVV10 (2 atoms): 56 s on 8 vCPUs (AMD EPYC)."]}